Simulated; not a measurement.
{"material": "amorphous SiO₂/largely crystalline HfO₂ with an oxide layer of 75% Ta and 25% B", "family": "dipole layers between amorphous silica and largely crystalline hafnia", "design": {"dopant": "Ta", "codopant": "B", "share": 25}, "added_cations_1e14_per_cm2": {"B": 1.81, "Ta": 5.44}, "method": "Learned potentials made this structure. NEP89 quenched the two films, and PET-MAD relaxed them, and then, with every mass set to 25 u, melted the middle of the stack at 5000 K, held it at 3200 K for 4.5 ps, cooled it to 1400 K in 9 ps and then to 100 K, and relaxed it. r²SCAN at 500 eV (PAW, Γ point, dipole correction) then relaxed it for up to 12 steps, towards 0.12 eV/Å. Atoms tagged 0 stayed where the potentials put them, and those tagged 2 moved as one body. The undoped stacks' and crystalline oxides' values were calculated beforehand in the DFT code, with the same PAW files. A threshold shift is the vacuum step of a blank, which is the same stack with a layer of HfO₂, less this stack's.", "check_against_measurements": "This method missed its check: for six elements, differences between mean shifts were 0.32 V off, where 0.25 was allowed and predicting no change gives 0.44. That supports a large change's direction, and not its size. The other quantities are unchecked.", "limits": "There is no silicon channel, gate metal or fixed charge, and the layer was put at the interface by hand. The potentials have no explicit long-range electrostatics. PET-MAD's energies favour large dipoles more than r²SCAN's do, so it probably exaggerates differences between layers. The slab's free faces can set its gap. The melt's height is fixed by an assumed volume for each oxide, which the added thickness mostly repeats.", "note": "This is one small glass. Its step scatters from glass to glass by 0.6 to 1.2 V, depending on the layer, so only the mean of many is a prediction. A state's shares are as the DFT code divides it among the atoms, and another division would give other shares.", "zero_of_the_shifts": "The blank only adds HfO₂ to HfO₂, which should shift nothing, yet its vacuum step lies 0.26 ± 0.05 V from that of the stack with no layer, for an unknown cause. So the zero of these shifts is unsure by about that much, and those from the blank were mostly more negative than the measured ones. This layer's mean shift is negative from the blank and positive from the stack with no layer, so the calculation doesn't show which way it moves a threshold.", "threshold_shift_of_all_cells_V": {"mean": -0.189, "standard_error": 0.071, "cells": 127, "mean_from_the_stack_with_no_layer": 0.075}, "r2SCAN": {"vacuum_step_hafnia_less_silica_eV": -0.287, "slab_gap_eV": 3.673, "highest_filled_state_shares": {"O": 0.93, "Si": 0.0, "Hf": 0.05, "Ta": 0.0, "B": 0.02}, "lowest_empty_state_shares": {"O": 0.35, "Si": 0.01, "Hf": 0.01, "Ta": 0.6, "B": 0.02}, "threshold_shift_V": -1.393, "largest_force_left_eV_per_angstrom": 0.071, "dopants": {"B": {"effective_coordination_number": 3.45, "oxygen_bond_angstrom": 1.422, "share_of_its_oxygens_on_Si": 0.0, "share_of_its_oxygens_on_Hf": 0.71}, "Ta": {"effective_coordination_number": 4.49, "oxygen_bond_angstrom": 1.894, "share_of_its_oxygens_on_Si": 0.44, "share_of_its_oxygens_on_Hf": 0.32}}, "Si_O_Si_bridges": 42, "oxygens_on_one_Si": 12, "O_O_bonds": 0}, "structure_from_the_learned_potentials": {"cell_angstrom": [10.5, 10.5, 30.0], "elements": "O O Si O O Si O Si Si O O O Si O O O O O O O O O O Si O O O O O Si Si O Si Si O O O O Si O O O O Si Si O Si Si Si O O Si Si O Si O O O Si O O O Si O Si O O Si O O O Si O O Hf O O O Hf O Hf O O O O O O Hf O O Hf O O O O O Hf O Hf O Hf O Hf O Hf Hf O Hf Hf Hf O Hf O O Hf O O Hf O Hf O Hf O O O O O O O O Hf Hf O Hf O O O O Hf O Hf O O O Ta Ta O O O O O O B B O O Ta O O Ta O O O Ta O O Ta O O O", "tags": "10111001000001111011110001100110010111100010001010000010110100100001101012122121121112211211112112221122221222212121212211221221111211122221121211111111111111111111111111", "positions_angstrom": [[4.459, 5.354, 11.99], [4.267, 9.809, 9.035], [2.495, 2.716, 10.663], [0.685, 3.014, 13.377], [1.058, 2.028, 10.895], [1.011, 0.326, 6.988], [6.202, 9.382, 7.114], [6.934, 10.199, 12.512], [4.406, 6.244, 7.456], [1.91, 1.123, 5.886], [3.037, 5.492, 7.847], [6.726, 3.792, 5.427], [10.164, 8.204, 6.875], [0.975, 6.611, 10.511], [9.724, 0.39, 11.108], [9.789, 1.168, 14.66], [8.919, 2.861, 11.922], [7.624, 4.59, 7.845], [1.88, 10.004, 10.717], [4.952, 9.71, 15.534], [3.148, 3.227, 12.065], [3.375, 1.502, 10.018], [8.337, 10.475, 8.105], [10.288, 6.881, 9.416], [7.386, 8.302, 9.153], [2.169, 3.938, 9.646], [7.772, 9.016, 11.776], [5.408, 3.419, 7.708], [9.9, 5.67, 8.41], [0.816, 0.52, 11.441], [3.286, 4.634, 12.894], [10.489, 1.35, 7.693], [3.357, 1.663, 6.413], [0.712, 6.268, 12.101], [8.288, 2.269, 6.773], [10.021, 5.173, 12.273], [0.45, 7.52, 13.104], [5.375, 9.735, 12.695], [7.748, 7.899, 10.654], [9.252, 4.658, 5.923], [2.946, 2.609, 7.694], [0.332, 9.541, 6.262], [6.077, 7.064, 16.677], [2.288, 4.052, 8.022], [7.985, 3.82, 6.455], [8.599, 2.178, 9.409], [8.606, 1.6, 10.962], [4.647, 9.438, 7.494], [2.872, 0.027, 9.508], [0.233, 6.815, 6.24], [1.908, 10.267, 8.212], [6.268, 4.406, 8.698], [8.918, 1.454, 8.011], [4.84, 5.424, 6.09], [0.751, 1.575, 14.146], [10.433, 8.205, 8.489], [1.159, 0.465, 13.013], [6.488, 3.997, 10.251], [7.622, 9.087, 7.768], [9.114, 7.093, 10.517], [4.16, 0.255, 6.641], [5.475, 5.844, 8.665], [9.801, 3.729, 12.958], [4.175, 7.852, 7.247], [10.364, 5.351, 6.878], [8.543, 8.26, 6.715], [1.026, 4.237, 7.021], [0.997, 8.073, 14.551], [2.03, 5.58, 12.687], [4.233, 2.712, 5.497], [7.192, 0.978, 11.505], [5.255, 3.833, 6.112], [6.019, 4.476, 15.934], [6.646, 0.718, 24.513], [6.628, 2.505, 20.48], [6.649, 4.218, 24.523], [1.395, 0.716, 24.514], [6.933, 4.788, 13.4], [2.691, 9.458, 24.145], [2.409, 8.847, 14.301], [4.071, 4.29, 19.202], [9.416, 2.466, 22.754], [5.581, 0.66, 20.977], [7.888, 0.915, 20.064], [5.808, 9.634, 18.84], [9.088, 7.718, 24.566], [6.694, 5.964, 22.561], [1.995, 1.437, 17.301], [5.495, 4.264, 20.954], [6.691, 9.468, 22.556], [1.504, 5.875, 20.483], [0.199, 0.667, 20.84], [2.71, 0.846, 20.459], [2.732, 4.157, 20.71], [6.695, 2.474, 22.559], [2.482, 2.853, 18.604], [9.552, 4.443, 18.9], [1.443, 5.962, 22.561], [2.693, 2.462, 24.147], [6.647, 7.719, 24.515], [6.939, 5.999, 20.439], [7.89, 4.062, 20.02], [7.942, 9.464, 24.14], [4.163, 9.46, 22.754], [0.029, 0.716, 23.04], [7.944, 2.464, 24.144], [5.522, 7.689, 20.863], [7.943, 5.965, 24.146], [2.692, 5.96, 24.149], [0.028, 7.715, 23.04], [3.836, 7.712, 24.571], [4.34, 0.466, 19.288], [3.841, 4.21, 24.573], [7.2, 7.65, 19.047], [5.277, 7.712, 23.044], [3.72, 7.376, 16.99], [4.166, 5.962, 22.761], [9.528, 0.534, 18.966], [1.395, 7.712, 24.516], [0.032, 4.215, 23.044], [10.317, 2.504, 18.902], [1.576, 9.467, 20.162], [9.088, 0.712, 24.565], [9.414, 9.466, 22.748], [1.262, 6.914, 15.693], [3.836, 0.707, 24.567], [1.446, 2.472, 22.56], [3.449, 9.06, 19.571], [0.174, 4.271, 20.837], [0.985, 0.101, 18.407], [7.042, 9.392, 20.457], [5.282, 4.214, 23.048], [0.888, 5.345, 18.465], [1.43, 2.464, 20.386], [3.474, 4.925, 17.14], [4.168, 2.464, 22.76], [1.441, 9.463, 22.557], [9.091, 4.213, 24.567], [5.277, 0.712, 23.041], [9.076, 9.06, 19.411], [4.97, 7.721, 18.724], [1.398, 4.215, 24.522], [0.775, 7.719, 20.923], [9.416, 5.965, 22.757], [1.959, 6.699, 17.495], [6.252, 5.146, 11.778], [8.187, 7.691, 21.089], [10.332, 9.053, 15.137], [7.576, 10.414, 13.98], [3.76, 4.662, 14.427], [8.032, 6.599, 15.399], [1.776, 1.67, 15.36], [8.602, 7.687, 19.674], [7.239, 7.52, 16.142], [9.101, 6.372, 19.398], [8.638, 4.351, 17.089], [8.824, 10.168, 15.428], [5.181, 2.485, 19.082], [3.122, 6.351, 19.336], [4.604, 5.762, 15.856], [7.722, 8.764, 16.182], [8.848, 0.546, 17.075], [9.072, 3.888, 14.39], [7.832, 4.763, 15.474], [1.29, 8.09, 18.383], [6.661, 6.836, 11.216], [4.328, 8.918, 14.148], [4.738, 7.098, 14.376], [3.661, 0.613, 17.44], [5.562, 5.716, 18.917]]}, "structure_after_r2SCAN": {"cell_angstrom": [10.5, 10.5, 30.0], "elements": "O O Si O O Si O Si Si O O O Si O O O O O O O O O O Si O O O O O Si Si O Si Si O O O O Si O O O O Si Si O Si Si Si O O Si Si O Si O O O Si O O O Si O Si O O Si O O O Si O O Hf O O O Hf O Hf O O O O O O Hf O O Hf O O O O O Hf O Hf O Hf O Hf O Hf Hf O Hf Hf Hf O Hf O O Hf O O Hf O Hf O Hf O O O O O O O O Hf Hf O Hf O O O O Hf O Hf O O O Ta Ta O O O O O O B B O O Ta O O Ta O O O Ta O O Ta O O O", "tags": "10111001000001111011110001100110010111100010001010000010110100100001101012122121121112211211112112221122221222212121212211221221111211122221121211111111111111111111111111", "positions_angstrom": [[4.357, 5.27, 11.833], [4.267, 9.809, 9.035], [2.409, 2.653, 10.616], [0.619, 2.931, 13.225], [0.978, 1.926, 10.751], [1.011, 0.326, 6.988], [6.202, 9.382, 7.114], [6.761, 10.161, 12.402], [4.406, 6.244, 7.456], [1.91, 1.123, 5.886], [3.037, 5.492, 7.847], [6.726, 3.792, 5.427], [10.164, 8.204, 6.875], [1.008, 6.604, 10.447], [9.638, 0.292, 11.016], [9.646, 1.132, 14.488], [8.788, 2.728, 11.931], [7.624, 4.59, 7.845], [1.85, 9.923, 10.674], [4.764, 9.571, 15.338], [3.031, 3.155, 12.021], [3.347, 1.464, 10.013], [8.337, 10.475, 8.105], [10.288, 6.881, 9.416], [7.386, 8.302, 9.153], [2.126, 3.911, 9.632], [7.679, 8.953, 11.803], [5.408, 3.419, 7.708], [9.9, 5.67, 8.41], [0.733, 0.429, 11.338], [3.205, 4.58, 12.796], [10.489, 1.35, 7.693], [3.357, 1.663, 6.413], [0.653, 6.19, 11.999], [8.288, 2.269, 6.773], [10.025, 5.017, 11.973], [0.238, 7.406, 12.982], [5.215, 9.658, 12.511], [7.727, 7.862, 10.655], [9.252, 4.658, 5.923], [2.946, 2.609, 7.694], [0.332, 9.541, 6.262], [5.878, 7.036, 16.48], [2.288, 4.052, 8.022], [7.985, 3.82, 6.455], [8.599, 2.178, 9.409], [8.52, 1.51, 10.915], [4.647, 9.438, 7.494], [2.862, -0.01, 9.512], [0.233, 6.815, 6.24], [1.908, 10.267, 8.212], [6.268, 4.406, 8.698], [8.918, 1.454, 8.011], [4.84, 5.424, 6.09], [0.629, 1.504, 14.011], [10.433, 8.205, 8.489], [1.058, 0.386, 12.903], [6.455, 3.927, 10.225], [7.622, 9.087, 7.768], [9.134, 7.124, 10.523], [4.16, 0.255, 6.641], [5.475, 5.844, 8.665], [9.753, 3.668, 12.818], [4.175, 7.852, 7.247], [10.364, 5.351, 6.878], [8.543, 8.26, 6.715], [1.026, 4.237, 7.021], [0.8, 7.991, 14.41], [1.966, 5.561, 12.656], [4.233, 2.712, 5.497], [7.072, 0.878, 11.33], [5.255, 3.833, 6.112], [5.902, 4.423, 15.846], [6.459, 0.542, 24.276], [6.438, 2.332, 20.249], [6.462, 4.041, 24.285], [1.208, 0.54, 24.276], [6.798, 4.627, 13.348], [2.503, 9.282, 23.907], [2.225, 8.72, 14.134], [3.896, 4.12, 18.987], [9.229, 2.29, 22.516], [5.388, 0.498, 20.738], [7.703, 0.748, 19.849], [5.61, 9.484, 18.616], [8.901, 7.542, 24.328], [6.507, 5.788, 22.324], [1.772, 1.278, 17.13], [5.303, 4.095, 20.706], [6.504, 9.291, 22.318], [1.34, 5.711, 20.264], [0.01, 0.483, 20.612], [2.518, 0.676, 20.229], [2.556, 3.987, 20.496], [6.508, 2.298, 22.322], [2.343, 2.685, 18.399], [9.391, 4.252, 18.738], [1.256, 5.786, 22.324], [2.506, 2.285, 23.91], [6.46, 7.543, 24.277], [6.763, 5.824, 20.198], [7.714, 3.876, 19.82], [7.755, 9.288, 23.902], [3.976, 9.284, 22.516], [-0.158, 0.539, 22.802], [7.756, 2.288, 23.906], [5.33, 7.514, 20.626], [7.756, 5.788, 23.909], [2.505, 5.783, 23.911], [-0.159, 7.538, 22.803], [3.649, 7.536, 24.334], [4.145, 0.318, 19.048], [3.654, 4.034, 24.336], [7.011, 7.507, 18.805], [5.09, 7.536, 22.806], [3.52, 7.246, 16.798], [3.978, 5.786, 22.523], [9.354, 0.362, 18.781], [1.208, 7.535, 24.279], [-0.155, 4.039, 22.806], [10.198, 2.316, 18.681], [1.384, 9.283, 19.943], [8.9, 0.536, 24.327], [9.227, 9.29, 22.51], [1.035, 6.799, 15.512], [3.648, 0.53, 24.329], [1.258, 2.295, 22.323], [3.261, 8.906, 19.355], [-0.009, 4.101, 20.615], [0.779, -0.116, 18.182], [6.857, 9.237, 20.228], [5.095, 4.038, 22.81], [0.708, 5.163, 18.258], [1.276, 2.302, 20.178], [3.277, 4.808, 16.938], [3.981, 2.288, 22.522], [1.254, 9.286, 22.32], [8.904, 4.037, 24.33], [5.09, 0.536, 22.804], [8.891, 8.895, 19.165], [4.768, 7.576, 18.543], [1.211, 4.038, 24.284], [0.576, 7.537, 20.696], [9.228, 5.788, 22.52], [1.77, 6.517, 17.285], [6.165, 5.075, 11.735], [7.991, 7.523, 20.847], [10.163, 9.015, 14.965], [7.342, 10.512, 13.863], [3.699, 4.54, 14.306], [7.942, 6.454, 15.455], [1.661, 1.596, 15.205], [8.394, 7.518, 19.426], [7.083, 7.438, 16.007], [8.874, 6.181, 19.148], [8.494, 4.048, 16.933], [8.638, 10.133, 15.244], [5.015, 2.317, 18.836], [2.955, 6.179, 19.137], [4.476, 5.678, 15.728], [7.54, 8.691, 15.901], [8.641, 0.473, 16.886], [9.099, 4.021, 14.238], [7.726, 4.628, 15.368], [1.116, 7.892, 18.202], [6.677, 6.738, 11.166], [4.144, 8.798, 13.949], [4.582, 6.987, 14.191], [3.428, 0.438, 17.216], [5.39, 5.558, 18.662]]}, "run_times": ["melt and quench of 2 cells with the learned potential PET-MAD, 64 runs (170 atoms): 2,229 to 7,857 s each on 4 vCPUs (AMD EPYC, Intel Xeon).", "r²SCAN relaxation, 128 runs (170 atoms): 117 to 1,176 s each on 16 vCPUs (AMD EPYC, Intel Xeon).", "HSE06 single point, 4 runs (170 atoms): 427 to 1,407 s each on 16 vCPUs (AMD EPYC, Intel Xeon)."]}